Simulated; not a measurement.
{"formula": "K3Cu3As2", "space_group": "R-3m", "property": "refractive index and optical absorption", "method": {"name": "r²SCAN by independent particles, moved to HSE06's gap, without excitons, local fields, phonons or spin–orbit coupling", "program": "dft", "known_error": "In our tests on 54 crystals with direct gaps over 1.2 eV, it missed the refractive index measured below the gap by 3% on average, while Abbe numbers were about a quarter too high, and absorption near the edge was often only half the measured."}, "notes": ["The onsets share the error of HSE06's gap. In our tests on 80 compounds of Cu or Ag, HSE06 missed the measured gap by 0.35 eV on average, and was usually too narrow.", "Coordinates of k are in the reciprocal axes of the conventional cell.", "The remaining notes are on the crystal's structure and ground state.", "The gap in r²SCAN is typically 20 to 30% too narrow, by our tests."], "caution": "Some of these results are doubtful; see the notes after them.", "structure": {"cell": {"a": 5.749, "c": 20.505}, "sites": [["K", "3a", 0, 0, 0], ["K", "6c", 0, 0, 0.4105], ["Cu", "9d", 0.5, 0, 0.5], ["As", "6c", 0, 0, 0.2469]], "relaxed_in": "r²SCAN", "starting_structure": "a calculated one from the Materials Project"}, "values": {"refractive_index_at_long_wavelengths": 2.64, "electronic_permittivity": 6.97, "refractive_index_at_589_nm": 3.34, "refractive_index_at_589_nm_by_polarisation": {"across c": 3.58, "along c": 2.81}, "birefringence_at_long_wavelengths": 0.183, "birefringence_at_589_nm": 0.766, "abbe_number": null, "onset_of_direct_absorption_at_1_per_μm_eV": 2.06, "onset_above_band_gap_eV": 0.01, "onset_of_direct_absorption_at_10_per_μm_eV": 2.42, "direct_absorption_at_589_nm_per_μm": 2.4, "efficiency_of_an_ideal_solar_cell_0.5_μm_thick_by_direct_absorption_percent": 21.2}, "ground_state": {"method": "r²SCAN", "program": "dft", "energy_above_hull_meV_per_atom": 0, "magnetic_order": "none"}, "notes_on_the_results": {"notes": ["Every transition is moved up by 0.59 eV, which makes the least direct gap 2.05 eV, as in HSE06. That is also its band gap.", "The transition across r²SCAN's least direct gap, at the zone-boundary point k = (0, 0, 1.5), is allowed: its Kane energy 2|p|²/m is 2.40 eV, as a mean over polarisations (3.6 across c and 0.00 along c). That is summed over the 2 transitions within about 0.03 eV of the lowest.", "Some polarisation reaches 1 per μm at 2.05 eV, and at 2.76 eV all of them do, a spread of 0.71 eV. By axis, it is first reached at 2.05 eV across c and 2.76 eV along c.", "Up to 9 eV, the mean ε₂, smoothed, has peaks of 8.3 at 2.9 eV, 8.4 at 3.4 eV, 13 at 4.2 eV and 5.3 at 6.1 eV.", "Light of 589 nm lies above the direct gap, so the index there is the real part of a complex one, which we haven't tested and which can change fast with the wavelength. The mean index rises by 0.5009 from 656 to 486 nm, for an Abbe number of 4.7, which doesn't count, since the crystal absorbs at or near those wavelengths.", "Sunlight (AM1.5G) offers 13.6 mA/cm² above the band gap of 2.05 eV, of which a film 500 nm thick on a mirror, with no reflection at its front, absorbs 13.2. With only the radiative loss of a perfect absorber with that gap, a film's efficiency would be 21.2%."]}, "run_times": {"this_property": ["HSE06 single point with band energies (8 atoms, 108 k-points, bands at 5 k-points): 31 s on 16 vCPUs (AMD EPYC).", "r²SCAN single point with independent-particle optics, 2 runs (8 atoms, 108 k-points): 8 s (1 k-point for the optics, 13 empty bands) and 4.3 min (37 empty bands) on 4 vCPUs (AMD EPYC).", "Together these used 26 vCPU-minutes."]}}